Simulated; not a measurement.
{"property": "capture of carriers at a defect's level", "host": "α-Al₂O₃", "formula": "Al2O3", "space_group": "R-3c", "defect": "Mg on a site of Al next to an interstitial H", "symbol": "Mg_Al–H_i", "level": "(0/-1)", "method": "Every value is calculated by DFT, and not measured, in our plane-wave PAW DFT code. Each is under its method's name: the screened hybrid HSE06; DD-r²SCAN, which is r²SCAN with a share of 1/ε∞ = 0.322 of unscreened exact exchange; the middle-range hybrid HISS; or plain r²SCAN, whose gap is too narrow. The cell has 190 sites, on r²SCAN's lattice, with one mean-value k-point and smooth cutoffs centred on 510 eV (HSE06 and HISS) and 540 eV (DD-r²SCAN and r²SCAN). Each charge's start came from a search of many sites, shapes and spins in r²SCAN and HSE06, on an earlier build. HSE06 relaxed those starts. To find two states that a downhill path joins, one charge's structure is then given the other charge and relaxed. Each method relaxed both states at those spins, and followed each along the line through the minima, with closed shells kept unpolarised. Lower electronic states were searched for at both minima's structures, and not at the other points. The points take a looser SCF tolerance than the default, which moved a test's energy by under 0.2 meV. Where the carrier leaves its orbital on the defect, the difference of the two curves is extended as a straight line. Levels have Kumagai and Oba's correction (Phys. Rev. B 89, 195205), and count from that method's own band edges. The ions beyond the cell are added, as a second vibration that a point charge displaces, to the relaxation energies, Huang–Rhys factors, light, barriers and cross-sections. Cross-sections follow Alkauskas, Yan and Van de Walle (Phys. Rev. B 90, 075202), on each method's anharmonic curves. All take HSE06's electron–phonon coupling with the bands within 26 meV of the edge, uncorrected for the cell's charge, and a point charge's Sommerfeld factor at HSE06's harmonic mean mass. That analysis is by our own code. There is no spin–orbit coupling, dispersion term, vibrational entropy or narrowing of the gap by vibrations.", "lab_check": {"result": "This kind missed most of the marks that were set before it was compared with measurements. Only its levels passed. The figures are HSE06's, mostly for Si, Ge and GaN, and no gate oxide or silicon nitride was checked.", "levels": "Passed in HSE06 and DD-r²SCAN, and missed in the other two. 55 of 57 were found, and missed by 0.13 eV on average (10% of the gap), and by up to 0.67. DD-r²SCAN's missed by 0.13, HISS's by 0.18 and r²SCAN's by 0.28. Differences within a host missed by 0.14 eV, which is 90% of their mean size, though those over 0.2 eV had the right sign in 93% of pairs. The only three in oxides (Ga₂O₃ and ZnO) were all about 0.4 eV too shallow (34 to 71% of their depth). HSE06's gaps of GaN and AlN are 8% too narrow, and the other hybrids' 5 to 16% too wide. Oxides' gaps may be further off.", "relaxation_energies": "Missed. 20 were too large by 0.17 eV on average (53% of the measured mean), as an offset and not a factor, and the other hybrids' were larger still. In GaN about 0.07 eV of that comes from how the measured ones are defined. Changes within a host were good to 28%, and those over 0.1 eV had the right sign in 96% of pairs. Ten phonon energies were 37% too low, largely as they leave out the ions beyond the cell.", "light": "Missed. All 16 energies were too low, by 0.45 eV on average (17%; DD-r²SCAN's missed by 12% and HISS's by 11%) and by up to 1.3 in ZnO, though changes over 0.2 eV within a host all had the right sign. Ten widths in GaN were within 11% on average, but their order was unreliable.", "cross_sections": "Missed badly. 30 of 44 got a value. The 16 that release under three times their relaxation energy were off by a median factor of 10, and by up to 10⁵. The other 14 were off by a median factor of about 6,000, and by up to 10¹⁰ or more, nearly all too low, as were all 7 at attractive centres.", "barriers": "Missed. The cross-sections' own had a value for only 11, which missed by 0.02 eV on average, or as much as their size. Of the 16 classical barriers on the curves, 8 were under 0.1 eV, and the rest were 0.12 to 2.3 eV. So a high barrier or a small cross-section here doesn't show that the real capture is slow."}, "known_error": "A random sample, of 69 levels of 25 defects, was repeated in HSE06 in a cell about twice as large, at one k-point. In gaps over 2 eV the levels moved by 0.3% of the gap on average, the relaxation energies by 1.5% of their mean and the barriers by 5% of theirs. In narrower gaps those were 1.3%, 7% and 27%, the last mostly in a few cases. Cross-sections typically moved under twofold, but at worst by over 10⁵ (in Ge). By the later, fuller set of those repeats, about one in nine distances between the minima, and one in seven Huang–Rhys factors, moved by 10% or more. Searching 26 crossings in all coordinates changed their barriers by about 20% of their mean, and lowered 5 by over 0.1 eV. In a small cell, VASP's HSE06 repeated 172 sums of the two relaxation energies to 0.3% of their mean in the wider gaps, and to 0.5% in the narrower. In one more it ended in another electronic state, and was 55% higher. A barrier that rests on an extended curve is rough. Searching 61 defects again, with three times the random moves, found a lower state at 7 of their 183 stable charges (4%).", "definitions": "Q is the mass-weighted distance along the straight line from the higher charge's minimum (x = 0) to the lower's (x = 1). A charge's relaxation energy is its energy at the other's structure above its own minimum. Its phonon energy is from the cell's curvature along Q about that minimum, and its Huang–Rhys factor counts the phonons in its relaxation. A barrier on the curves is the least classical energy at which the two states meet, with the carrier at its band's edge. Tunnelling or a crossing off the line can make a real activation energy far lower, and a repulsive centre's field adds to it. Marcus's is (released − λ)²/4λ, for the mean relaxation energy λ, where the two are within twofold. A capture is inverted if it releases more than the final charge's relaxation energy. Light's energies are vertical ones, between the level and that band's edge. They're given where they lie in the gap and both charges keep the carrier on the defect, and don't show that it glows. A width is at half height, for a Gaussian. It takes one vibration along the line for all those in the cell, and so is narrower than they would give wherever soft and stiff ones both take part. A cross-section is for direct capture by many phonons alone, into one final structure, and is the coefficient over √(3kT/m), with the density-of-states mass. It leaves out capture through excited or hydrogen-like states, other vibrations, Auger capture and light, so a real one can be far larger. The carrier is taken to be in its band, though many oxides trap holes by themselves. A host's atom between the sites, with an empty site beside it, has sometimes just swung aside by about 1 Å, with its bonds whole. A small v is a vacancy.", "notes_with_values_in_HSE06_unless_they_name_another_method": ["Some of these results are doubtful; see the notes after them."], "band_gap_eV": {"HSE06": 8.11, "DD-r²SCAN": 10.15, "HISS": 9.45, "r²SCAN": 7.15}, "level_above_valence_band_eV": {"HSE06": 6.38, "DD-r²SCAN": 7.39, "HISS": 7.08, "r²SCAN": 5.39}, "distance_between_the_minima_u½Å": {"HSE06": 2.23, "DD-r²SCAN": 2.23, "HISS": 2.23, "r²SCAN": 2.23}, "longest_move_of_an_atom_Å": {"HSE06": 1.03, "DD-r²SCAN": 1.03, "HISS": 1.03, "r²SCAN": 1.02}, "part_of_each_relaxation_energy_from_ions_beyond_the_cell_eV": 0.39, "states": [{"charge": 0, "net_spin_μB": 0, "structure_in_HSE06": "One Mg lies on a 6-fold site of Al, with 6 O at 1.95 to 2.07 Å and 1 H at 2.39 Å. One H lies between the sites, with 1 O at 0.99 Å. Those two atoms are 2.39 Å apart.", "relaxation_energy_eV": {"HSE06": 4.2, "DD-r²SCAN": 4.57, "HISS": 4.66, "r²SCAN": 3.83}, "phonon_energy_meV": {"HSE06": 156, "DD-r²SCAN": 167, "HISS": 167, "r²SCAN": 152}, "Huang_Rhys_factor": {"HSE06": 28.0, "DD-r²SCAN": 29.0, "HISS": 29.0, "r²SCAN": 26.0}}, {"charge": -1, "net_spin_μB": 1, "structure_in_HSE06": "One Mg lies on a 6-fold site of Al, with 1 H at 1.90 Å and 6 O at 1.98 to 2.07 Å. One H lies between the sites, with 1 Mg at 1.90 Å, 1 Al at 1.91 Å and 6 O at 2.03 to 2.10 Å. Those two atoms are 1.90 Å apart.", "relaxation_is_a_rough_one_from_an_extended_curve_in": "HSE06, DD-r²SCAN, HISS and r²SCAN", "relaxation_energy_eV": {"HSE06": 4.38, "DD-r²SCAN": 4.67, "HISS": 4.72, "r²SCAN": 4.3}, "phonon_energy_meV": {"HSE06": 70, "DD-r²SCAN": 72, "HISS": 72, "r²SCAN": 70}, "Huang_Rhys_factor": {"HSE06": 61.0, "DD-r²SCAN": 63.0, "HISS": 63.0, "r²SCAN": 59.0}}], "electron_capture": {"reaction": "Mg_Al–H_i(0) + e⁻ → Mg_Al–H_i(-1)", "centre": "neutral", "energy_released_eV": {"HSE06": 1.74, "DD-r²SCAN": 2.76, "HISS": 2.36, "r²SCAN": 1.76}, "barrier_rests_on_an_extended_curve_in": "HSE06, DD-r²SCAN, HISS and r²SCAN", "Marcus's_barrier_eV": {"HSE06": 0.38, "DD-r²SCAN": 0.19, "HISS": 0.29, "r²SCAN": 0.33}, "absorbed_light_that_frees_the_carrier_eV": {"HSE06": 5.94, "DD-r²SCAN": 7.33, "HISS": 7.02, "r²SCAN": 5.59}, "direct_multiphonon_cross_section_at_300_K_cm²": {"HSE06": 3e-21, "DD-r²SCAN": 1.2e-17, "HISS": 2.6e-19, "r²SCAN": 5.3e-21}, "its_range_among_the_hybrids_in_decades": 3.6, "in_HSE06": {"coupling_eV_per_u½Å": 0.057, "coupling_taken_at": "Mg_Al–H_i(-1)", "Sommerfeld_factor_at_300_K": 1.0, "coefficient_at_300_K_cm³_per_s": 5.7e-14, "cross_section_cm²": {"150 K": 2.8e-21, "450 K": 1.4e-20}, "its_activation_energy_near_300_K_eV": 0.05}}, "hole_capture": {"reaction": "Mg_Al–H_i(-1) + h⁺ → Mg_Al–H_i(0)", "centre": "attractive", "energy_released_eV": {"HSE06": 6.38, "DD-r²SCAN": 7.39, "HISS": 7.08, "r²SCAN": 5.39}, "barrier_on_the_curves_eV": {"HSE06": "not found, as the level stops moving", "DD-r²SCAN": "not found, as the level stops moving", "HISS": "not found, as the level stops moving", "r²SCAN": "not found, as the level stops moving"}, "Marcus's_barrier_eV": {"HSE06": 0.25, "DD-r²SCAN": 0.41, "HISS": 0.31, "r²SCAN": 0.11}, "emitted_light_eV": {"HSE06": 2.18, "DD-r²SCAN": 2.82, "HISS": 2.43, "r²SCAN": 1.56}, "no_cross_section": "The curves give none."}, "agreement_between_methods": {"the_level_lies": {"in the gap's upper half": "HSE06, DD-r²SCAN, HISS and r²SCAN"}, "the_electron's_capture_is": {"not inverted": "HSE06, DD-r²SCAN, HISS and r²SCAN"}, "the_hole's_capture_is": {"inverted": "HSE06, DD-r²SCAN, HISS and r²SCAN"}, "range_of_λ_among_the_hybrids_as_percent_of_its_mean": 9}, "atoms_in_HSE06": {"orbital_that_takes_the_carrier": "By Löwdin's projections at x = 0.44 and one k-point, which can make like atoms differ, it has 51% on H1 (mostly s), 19% on O1 (mostly p) and 7% on O2 (mostly p), and 1% on the half of the atoms that is furthest from the defect.", "bonds_and_near_distances_that_change_most_Å_from_0_to_-1": ["O1–H1 0.993 → 2.035", "Mg1–H1 2.392 → 1.903", "O1–Al5 2.187 → 1.938", "O1–Al1 2.186 → 1.989", "Al4–O2 2.040 → 1.915", "O10–Al2 1.855 → 1.975"], "columns": "atom | place at x = 0, in Å from the defect's middle | move to x = 1, in Å | moments at x = 0 and 1, in μB | Bader charges likewise", "nearest_atoms": ["Mg1 | -0.10 0.50 -1.08 | -0.01 -0.02 0.02 | 0.00 0.06 | 1.74 1.74", "H1 | 0.10 -0.50 1.08 | -0.20 0.98 -0.24 | 0.00 0.42 | 0.61 -0.08", "O1 | 0.62 -0.85 1.84 | 0.03 -0.20 0.10 | 0.00 0.07 | -1.55 -1.71", "O2 | -1.02 -0.98 -0.15 | -0.09 -0.03 -0.08 | 0.00 0.05 | -1.69 -1.71", "O3 | -0.87 2.07 -0.21 | -0.03 0.03 -0.02 | 0.00 0.05 | -1.72 -1.71", "O4 | 1.66 0.35 -0.22 | 0.03 0.00 -0.01 | 0.00 0.05 | -1.71 -1.71", "Al1 | -0.13 -2.42 0.52 | 0.01 0.14 0.07 | 0.00 0.01 | 2.58 2.59", "O5 | 0.63 1.79 -2.49 | 0.00 0.00 0.00 | 0.00 0.00 | -1.72 -1.72", "O6 | -1.61 0.46 -2.47 | 0.00 0.01 -0.01 | 0.00 0.00 | -1.72 -1.72", "O7 | 0.66 -0.82 -2.48 | 0.01 0.00 0.00 | 0.00 0.00 | -1.72 -1.72", "Al2 | -0.13 0.59 2.88 | 0.02 -0.11 -0.12 | 0.00 0.07 | 2.58 2.58", "O8 | -1.74 0.59 1.93 | -0.07 -0.01 0.01 | 0.00 0.07 | -1.72 -1.71", "Al3 | 2.39 -0.87 1.01 | -0.09 -0.02 0.05 | 0.00 0.01 | 2.59 2.59", "O9 | 0.82 1.87 1.93 | 0.02 0.03 0.02 | 0.00 0.07 | -1.72 -1.71", "Al4 | -2.47 -0.89 -1.58 | 0.00 0.00 0.00 | 0.00 0.00 | 2.59 2.59", "Al5 | -0.17 -2.31 3.28 | 0.06 0.03 -0.04 | 0.00 0.00 | 2.59 2.59", "O10 | -0.86 1.76 4.12 | 0.02 -0.02 -0.03 | 0.00 0.00 | -1.73 -1.73"]}, "curves_in_HSE06": {"columns": "x | Q in u½Å | the cell's energy in eV above its own minimum, of Mg_Al–H_i(0) | of Mg_Al–H_i(-1). Brackets mark a point that the curve leaves out, as one charge's electrons are changing their state there or before it, and a dash one that wasn't obtained.", "points": ["-0.40 | -0.90 | 2.449 | (4.640)", "-0.28 | -0.63 | 1.364 | (3.560)", "-0.19 | -0.42 | 0.605 | (2.803)", "-0.10 | -0.23 | 0.181 | (2.377)", "0.00 | 0.00 | 0.000 | (2.182)", "0.11 | 0.25 | 0.173 | (2.277)", "0.22 | 0.50 | 0.602 | (2.168)", "0.33 | 0.74 | 1.161 | 1.630", "0.44 | 0.99 | 1.754 | 1.086", "0.56 | 1.24 | 2.317 | 0.658", "0.67 | 1.49 | 2.813 | 0.351", "0.78 | 1.74 | 3.226 | 0.149", "0.89 | 1.98 | 3.554 | 0.036", "1.00 | 2.23 | 3.803 | 0.000", "1.22 | 2.72 | 4.115 | 0.133", "1.46 | 3.27 | 4.314 | 0.613", "1.69 | 3.78 | 4.480 | 1.433", "1.91 | 4.26 | 4.763 | 2.622"]}, "host_crystal": {"primitive_cell_Å": ["-4.7596 0.0000 0.0000", "2.3798 -4.1219 0.0000", "-2.3798 1.3740 4.3321"], "supercell_matrix": [[-2, -3, -1], [0, 2, -1], [3, 0, -1]], "nearest_image_Å": 12.7, "means_over_directions_in_r²SCAN": {"optical_permittivity": 3.1, "static_permittivity": 10.1, "mean_longitudinal_optical_phonon_meV": 108}, "masses_of_one_band_and_valley_in_HSE06": {"electron": {"density_of_states": 0.38, "harmonic_mean": 0.38}, "hole": {"density_of_states": 2.1, "harmonic_mean": 0.9}}}, "notes_on_the_results": {"notes_with_values_in_HSE06_unless_they_name_another_method": ["This Mg_Al–H_i(0) lies 0.33 eV above the lowest that was found at that charge, and so is metastable. The level between the two charges' lowest states is at 6.71 eV from the valence band's edge.", "Mg_Al–H_i(-1) is never the lowest charge (a negative U), by at least 0.69 eV: 0 and -2 are equal at 6.01 eV from the valence band's edge.", "In HSE06, DD-r²SCAN, HISS and r²SCAN the level stops moving along the line before it reaches the valence band. An excited state, which an extended curve may follow, or other motions could still take it there, so this doesn't show that holes are captured slowly.", "In HSE06, DD-r²SCAN, HISS and r²SCAN an atom moves by over 0.6 Å, so one straight vibration describes the change only roughly."]}, "run_times": ["HSE06 relaxation and search for lower electronic states in our DFT code, 4 runs (191 atoms): 18 to 25 s each on one H100.", "HSE06 in our DFT code: both charges' relaxations, the points of both curves, and the searches for lower electronic states (191 atoms): 215 s on one H100.", "HSE06 relaxation of the perfect supercell, and band edges in the primitive cell, in our DFT code (190 atoms): 22 s on one H200.", "HSE06 electron–phonon couplings with the band edges in our DFT code (191 atoms): 85 s on one H100.", "DD-r²SCAN in our DFT code: both charges' relaxations, the points of both curves, and the searches for lower electronic states (191 atoms): 242 s on one H100.", "DD-r²SCAN relaxation of the perfect supercell, and band edges in the primitive cell, in our DFT code (190 atoms): 14 s on one H200.", "HISS in our DFT code: both charges' relaxations, the points of both curves, and the searches for lower electronic states (191 atoms): 320 s on one H100.", "HISS relaxation of the perfect supercell, and band edges in the primitive cell, in our DFT code (190 atoms): 28 s on one H200.", "r²SCAN in our DFT code: both charges' relaxations, the points of both curves, and the searches for lower electronic states (191 atoms): 656 s on 32 vCPUs (Intel Xeon 6975P-C).", "r²SCAN relaxation of the perfect supercell, and band edges in the primitive cell, in our DFT code (190 atoms): 12 s on 32 vCPUs (AMD EPYC)."]}